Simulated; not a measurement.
{"formula": "Ag2MnGeS4", "space_group": "Pna2_1", "property": "electric field gradients and quadrupole couplings", "method": {"name": "r²SCAN", "program": "dft", "known_error": "In our tests on 74 crystals, none a known magnet or with a U, 83 quadrupole couplings lay typically 10% from the measured ones, but small ones can be far off, and in four salts with nearly degenerate d orbitals Fe's Mössbauer splittings were mostly 1.6 to 3 times too large."}, "notes": ["The gradients are for atoms at rest. Vzz is the tensor's principal value of largest size. A coupling is the size of eQVzz/h, for the isotope's tabulated quadrupole moment Q (Stone, IAEA, INDC(NDS)-0833, 2021). A site's number counts its element's sites in the structure's order.", "The gradients are those of the magnetic state, whose order, uneven filling of the orbitals or slight distortion can give a site a gradient or an asymmetry that the structure's symmetry forbids. Where it makes a site's atoms differ, the largest is given. An NQR line leaves out the hyperfine field of that order, which would split it.", "The remaining notes are on the crystal's structure and ground state.", "r²SCAN can choose the wrong magnetic order, or give one to a crystal that really has none."], "caution": "Some of these results are doubtful; see the notes after them.", "values": {"sites": {"Ag1": {"Vzz_1e21_V_per_m2": 3.04, "asymmetry": 0.93}, "Ag2": {"Vzz_1e21_V_per_m2": 3.41, "asymmetry": 0.42}, "Mn": {"Vzz_1e21_V_per_m2": 1.72, "asymmetry": 0.95, "Vzz_axis": "at 47° to its shortest bond (to S)", "isotope": "55Mn", "quadrupole_coupling_size_MHz": 13.7, "highest_NQR_line_MHz": 3.65}, "Ge": {"Vzz_1e21_V_per_m2": 0.71, "asymmetry": 0.44, "isotope": "73Ge", "quadrupole_coupling_size_MHz": 3.37, "highest_NQR_line_MHz": 0.552}, "S1": {"Vzz_1e21_V_per_m2": 12.9, "asymmetry": 0.11, "isotope": "33S", "quadrupole_coupling_size_MHz": 21.6, "highest_NQR_line_MHz": 10.8}, "S2": {"Vzz_1e21_V_per_m2": 13.7, "asymmetry": 0.17, "isotope": "33S", "quadrupole_coupling_size_MHz": 23.0, "highest_NQR_line_MHz": 11.5}, "S3": {"Vzz_1e21_V_per_m2": 12.8, "asymmetry": 0.11, "isotope": "33S", "quadrupole_coupling_size_MHz": 21.5, "highest_NQR_line_MHz": 10.8}, "S4": {"Vzz_1e21_V_per_m2": 12.4, "asymmetry": 0.09, "isotope": "33S", "quadrupole_coupling_size_MHz": 20.9, "highest_NQR_line_MHz": 10.4}}}, "structure": {"cell": {"a": 13.54, "b": 7.969, "c": 6.56}, "sites": [["Ag", "4a", 0.0746, 0.2415, 0], ["Ag", "4a", 0.1601, 0.9904, 0.4867], ["Mn", "4a", 0.1613, 0.4852, 0.4991], ["Ge", "4a", 0.0901, 0.737, 0.0037], ["S", "4a", 0.0659, 0.2468, 0.6117], ["S", "4a", 0.0962, 0.7295, 0.6641], ["S", "4a", 0.1635, 0.5104, 0.1314], ["S", "4a", 0.1668, 0.9713, 0.1046]], "relaxed_in": "r²SCAN", "starting_structure": "a guess, made by putting other elements into another crystal's structure, and relaxing or resizing it with learned potentials"}, "ground_state": {"method": "r²SCAN", "program": "dft", "energy_above_hull_meV_per_atom": 0, "magnetic_order": "antiferromagnetic"}, "notes_on_the_results": {"notes": ["By Löwdin's projections, Mn's d orbitals hold 5.35 electrons, and dxy + dx²−y² − (dxz + dyz)/2 − dz² is +0.03, with z along the axis of Vzz. These counts move charge from anions to cations, so they compare only between sites with like neighbours, and to about 0.03 electron. A positive imbalance makes Vzz more positive, but uneven p orbitals, which aren't counted, often outweigh it.", "Where the asymmetry is near 1, Vzz's sign and axis say little.", "The remaining notes are on the crystal's structure and ground state.", "Without a U, the gap in r²SCAN of a compound with moments on an open d shell can be several times too narrow."]}, "run_times": {"this_property": ["r²SCAN single point with electric field gradients (32 atoms, 60 k-points, spin-polarised): 2.4 min on 16 vCPUs (AMD EPYC).", "r²SCAN single point (32 atoms, 60 k-points, spin-polarised): 2.4 min on 16 vCPUs (AMD EPYC).", "Together these used 76 vCPU-minutes."]}}